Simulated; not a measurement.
{"formula": "CoGe", "space_group": "Pnma", "property": "shifts of the vibrations at Γ with pressure", "method": {"name": "harmonic modes at Γ, from force constants by displacements in r²SCAN, in cells with 1% less and more volume, with the shape and atoms relaxed, in the same magnetic order", "program": "The DFT code, with our own scripts for the modes and their slopes", "known_error": "We haven't tested a magnet's slopes against measurement, but in 14 insulators without moments, half of 62 measured slopes, all under 10 cm⁻¹ per GPa, were met within 0.4."}, "notes": ["A Grüneisen parameter is −d ln ν/d ln V, and a slope is that times the frequency over the bulk modulus, both at zero pressure and 0 K.", "In our tests, two codes' Grüneisen parameters differed by up to 0.15 for lines above 170 cm⁻¹, and mostly by up to 0.4 for those from 90 to 150, and none under 90 was compared. For a line near 90 cm⁻¹ that pressure softens fast, they were −5.9 and −4.4.", "Polar modes are taken at their transverse frequencies.", "The remaining notes are on the crystal's structure and ground state.", "r²SCAN can choose the wrong magnetic order, or give one to a crystal that really has none."], "caution": "The crystal's structure or ground state is in some doubt; see the notes after the results.", "values": {"highest_mode_slope_cm-1_per_GPa": 3.3, "highest_mode_gruneisen_parameter": 1.59, "least_gruneisen_parameter_of_modes_from_50_cm-1": 0.5, "modes": [{"frequency_cm-1": 117, "symmetry": "B1g", "allowed_in": "Raman", "gruneisen_parameter": 0.5, "slope_cm-1_per_GPa": 0.4, "kinetic_energy_and_motion": "Ge 58%, Co 42%"}, {"frequency_cm-1": 161, "symmetry": "B1u", "allowed_in": "infrared", "gruneisen_parameter": 1.3, "slope_cm-1_per_GPa": 1.4, "kinetic_energy_and_motion": "Ge 83%, Co 17%"}, {"frequency_cm-1": 164, "symmetry": "Ag", "allowed_in": "Raman", "gruneisen_parameter": 1.7, "slope_cm-1_per_GPa": 1.9, "kinetic_energy_and_motion": "Ge 61%, Co 39%"}, {"frequency_cm-1": 166, "symmetry": "Au", "allowed_in": "neither Raman nor infrared", "gruneisen_parameter": 1.4, "slope_cm-1_per_GPa": 1.6, "kinetic_energy_and_motion": "Ge 96%"}, {"frequency_cm-1": 174, "symmetry": "B3g", "allowed_in": "Raman", "gruneisen_parameter": 1.92, "slope_cm-1_per_GPa": 2.3, "kinetic_energy_and_motion": "Ge 90%"}, {"frequency_cm-1": 178, "symmetry": "B2g", "allowed_in": "Raman", "gruneisen_parameter": 0.84, "slope_cm-1_per_GPa": 1.0, "kinetic_energy_and_motion": "Ge 74%, Co 26%"}, {"frequency_cm-1": 184, "symmetry": "Ag", "allowed_in": "Raman", "gruneisen_parameter": 1.62, "slope_cm-1_per_GPa": 2.0, "kinetic_energy_and_motion": "Ge 53%, Co 47%"}, {"frequency_cm-1": 192, "symmetry": "B3u", "allowed_in": "infrared", "gruneisen_parameter": 1.2, "slope_cm-1_per_GPa": 1.6, "kinetic_energy_and_motion": "Co 78%, Ge 22%"}, {"frequency_cm-1": 199, "symmetry": "Au", "allowed_in": "neither Raman nor infrared", "gruneisen_parameter": 1.54, "slope_cm-1_per_GPa": 2.1, "kinetic_energy_and_motion": "Co 96%"}, {"frequency_cm-1": 211, "symmetry": "B3g", "allowed_in": "Raman", "gruneisen_parameter": 1.74, "slope_cm-1_per_GPa": 2.5, "kinetic_energy_and_motion": "Co 90%"}, {"frequency_cm-1": 222, "symmetry": "Ag", "allowed_in": "Raman", "gruneisen_parameter": 1.65, "slope_cm-1_per_GPa": 2.5, "kinetic_energy_and_motion": "Co 54%, Ge 46%"}, {"frequency_cm-1": 227, "symmetry": "B3u", "allowed_in": "infrared", "gruneisen_parameter": 1.71, "slope_cm-1_per_GPa": 2.6, "kinetic_energy_and_motion": "Ge 66%, Co 34%; stretches Co–Ge"}, {"frequency_cm-1": 230, "symmetry": "B2u", "allowed_in": "infrared", "gruneisen_parameter": 1.63, "slope_cm-1_per_GPa": 2.6, "kinetic_energy_and_motion": "Co 55%, Ge 45%; stretches Co–Ge"}, {"frequency_cm-1": 235, "symmetry": "B1g", "allowed_in": "Raman", "gruneisen_parameter": 1.94, "slope_cm-1_per_GPa": 3.1, "kinetic_energy_and_motion": "Co 58%, Ge 42%; stretches Co–Ge"}, {"frequency_cm-1": 252, "symmetry": "B2g", "allowed_in": "Raman", "gruneisen_parameter": 1.86, "slope_cm-1_per_GPa": 3.2, "kinetic_energy_and_motion": "Co 84%, Ge 16%"}, {"frequency_cm-1": 267, "symmetry": "B2g", "allowed_in": "Raman", "gruneisen_parameter": 1.8, "slope_cm-1_per_GPa": 3.3, "kinetic_energy_and_motion": "Ge 81%, Co 19%"}, {"frequency_cm-1": 278, "symmetry": "B3u", "allowed_in": "infrared", "gruneisen_parameter": 1.75, "slope_cm-1_per_GPa": 3.3, "kinetic_energy_and_motion": "Ge 57%, Co 43%; stretches Co–Ge"}, {"frequency_cm-1": 279, "symmetry": "B1u", "allowed_in": "infrared", "gruneisen_parameter": 1.63, "slope_cm-1_per_GPa": 3.1, "kinetic_energy_and_motion": "Co 74%, Ge 26%; stretches Co–Ge"}, {"frequency_cm-1": 295, "symmetry": "Ag", "allowed_in": "Raman", "gruneisen_parameter": 1.9, "slope_cm-1_per_GPa": 3.8, "kinetic_energy_and_motion": "Co 59%, Ge 41%; stretches Co–Ge"}, {"frequency_cm-1": 299, "symmetry": "B1u", "allowed_in": "infrared", "gruneisen_parameter": 1.53, "slope_cm-1_per_GPa": 3.1, "kinetic_energy_and_motion": "Co 64%, Ge 36%; stretches Co–Ge"}, {"frequency_cm-1": 301, "symmetry": "B2g", "allowed_in": "Raman", "gruneisen_parameter": 1.59, "slope_cm-1_per_GPa": 3.3, "kinetic_energy_and_motion": "Co 71%, Ge 29%; stretches Co–Ge"}], "bulk_modulus_GPa": 146, "percent_change_of_axes_for_1_percent_of_volume": {"a": 0.22, "b": 0.49, "c": 0.29}}, "structure": {"cell": {"a": 5.471, "b": 3.121, "c": 6.116}, "sites": [["Co", "4c", 0.0026, 0.25, 0.1984], ["Ge", "4c", 0.1947, 0.25, 0.5659]], "relaxed_in": "r²SCAN", "starting_structure": "a calculated one from the Alexandria database"}, "ground_state": {"method": "r²SCAN", "program": "dft", "energy_above_hull_meV_per_atom": 0, "magnetic_order": "antiferromagnetic"}, "notes_on_the_results": {"notes": ["A separate calculation of its harmonic spectrum, by frozen waves, found no imaginary mode at its own wavevectors.", "The remaining notes are on the crystal's structure and ground state.", "Calculated moments can open a gap as narrow as this crystal's in one that is really a metal, as r²SCAN's do in TaSe₂, though a real gap may also be wider."]}, "run_times": {"this_property": ["r²SCAN relaxation in a fixed cell, 6 runs (8 atoms, 360 k-points, spin-polarised): from 14 s (1 step) to 32 s (4 steps) on 16 vCPUs (AMD EPYC), summing to 2.2 min.", "r²SCAN finite-difference Γ-point phonons with their ground state, 3 runs (8 atoms, 360 k-points, spin-polarised): 4.2 to 6.1 min each on 16 vCPUs (Intel Xeon), summing to 15 min.", "Together these used 4.5 vCPU-hours."]}}